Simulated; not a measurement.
{"formula": "K2AcReN4", "space_group": "I-4", "property": "electric field gradients and quadrupole couplings", "method": {"name": "r²SCAN", "program": "dft", "known_error": "In our tests on 74 crystals, 83 quadrupole couplings of various elements lay typically 10% from the measured ones, and within 25% four times in five, though small ones can be far off."}, "notes": ["The gradients are for atoms at rest. Vzz is the tensor's principal value of largest size. A coupling is the size of eQVzz/h, for the isotope's tabulated quadrupole moment Q (Stone, IAEA, INDC(NDS)-0833, 2021). A site's number counts its element's sites in the structure's order. The gradients are calculated with harder PAW data than usual, which can change the gradients at elements other than Re by about a tenth.", "Spin–orbit coupling is left out, which can move the gradients at and beside Re. In our tests it moved some heavy elements' by next to nothing, and Bi's in Bi₂Se₃ by over half.", "The remaining notes are on the crystal's structure and ground state.", "The gap in r²SCAN is typically 20 to 30% too narrow, by our tests."], "structure": {"cell": {"a": 6.264, "c": 8.496}, "sites": [["K", "2a", 0, 0, 0], ["K", "2c", 0, 0.5, 0.25], ["Ac", "2b", 0, 0, 0.5], ["Re", "2d", 0, 0.5, 0.75], ["N", "8g", 0.1538, 0.3122, 0.6323]], "relaxed_in": "r²SCAN", "starting_structure": "a calculated one from the Alexandria database"}, "values": {"sites": {"K1": {"Vzz_1e21_V_per_m2": 3.66, "asymmetry": 0.0, "isotope": "39K", "quadrupole_coupling_size_MHz": 5.33, "highest_NQR_line_MHz": 2.67}, "K2": {"Vzz_1e21_V_per_m2": 1.02, "asymmetry": 0.0, "isotope": "39K", "quadrupole_coupling_size_MHz": 1.49, "highest_NQR_line_MHz": 0.745}, "Ac": {"Vzz_1e21_V_per_m2": 46.9, "asymmetry": 0.0}, "Re": {"Vzz_1e21_V_per_m2": 11.0, "asymmetry": 0.0, "Vzz_axis": "along c", "isotope": "187Re", "quadrupole_coupling_size_MHz": 517, "highest_NQR_line_MHz": 155}, "N": {"Vzz_1e21_V_per_m2": 1.68, "asymmetry": 0.4, "isotope": "14N", "quadrupole_coupling_size_MHz": 0.83, "highest_NQR_line_MHz": 0.707}}}, "ground_state": {"method": "r²SCAN", "program": "dft", "energy_above_hull_meV_per_atom": 26, "magnetic_order": "none"}, "notes_on_the_results": {"notes": ["By Löwdin's projections, Re's d orbitals hold 5.03 electrons, and dxy + dx²−y² − (dxz + dyz)/2 − dz² is 0.00, with z along the axis of Vzz. These counts move charge from anions to cations, so they compare only between sites with like neighbours, and to about 0.03 electron. A positive imbalance makes Vzz more positive, but uneven p orbitals, which aren't counted, often outweigh it."]}, "run_times": {"this_property": ["r²SCAN single point with electric field gradients (8 atoms, 6×6×6 k-mesh, 800 eV cutoff): 44 s on 4 vCPUs (Intel Xeon).", "r²SCAN single point (8 atoms, 6×6×6 k-mesh): 27 s on 4 vCPUs (Intel Xeon).", "Together these used 4.7 vCPU-minutes."]}}